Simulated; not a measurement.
{"material": "amorphous SiO₂/largely crystalline HfO₂ with an oxide layer of 75% Tc and 25% Ge", "family": "dipole layers between amorphous silica and largely crystalline hafnia", "design": {"dopant": "Ge", "codopant": "Tc", "share": 75}, "added_cations_1e14_per_cm2": {"Ge": 1.81, "Tc": 5.44}, "method": "Learned potentials made this structure. NEP89 quenched the two films, and PET-MAD relaxed them, and then, with every mass set to 25 u, melted the middle of the stack at 5000 K, held it at 3200 K for 4.5 ps, cooled it to 1400 K in 9 ps and then to 100 K, and relaxed it. r²SCAN at 500 eV (PAW, Γ point, dipole correction) then relaxed it for up to 12 steps, towards 0.12 eV/Å. Atoms tagged 0 stayed where the potentials put them, and those tagged 2 moved as one body. The undoped stacks' and crystalline oxides' values were calculated beforehand in the DFT code, with the same PAW files. A threshold shift is the vacuum step of a blank, which is the same stack with a layer of HfO₂, less this stack's. In trials with Tc alone, no chain of bonds joined the silica to the hafnia in 8 of 11 cells. The shift of such a cell is that of two separate faces with the oxide between them, and not of a bonded gate stack.", "check_against_measurements": "This method missed its check: for six elements, differences between mean shifts were 0.32 V off, where 0.25 was allowed and predicting no change gives 0.44. That supports a large change's direction, and not its size. The other quantities are unchecked. No measured shift was compared for Ge. No measured shift was compared for Tc.", "limits": "There is no silicon channel, gate metal or fixed charge, and the layer was put at the interface by hand. The potentials have no explicit long-range electrostatics. PET-MAD's energies favour large dipoles more than r²SCAN's do, so it probably exaggerates differences between layers. The slab's free faces can set its gap. The melt's height is fixed by an assumed volume for each oxide, which the added thickness mostly repeats.", "note": "This is one small glass. Its step scatters from glass to glass by 0.6 to 1.2 V, depending on the layer, so only the mean of many is a prediction. A state's shares are as the DFT code divides it among the atoms, and another division would give other shares.", "zero_of_the_shifts": "The blank only adds HfO₂ to HfO₂, which should shift nothing, yet its vacuum step lies 0.26 ± 0.05 V from that of the stack with no layer, for an unknown cause. So the zero of these shifts is unsure by about that much, and those from the blank were mostly more negative than the measured ones.", "r2SCAN": {"vacuum_step_hafnia_less_silica_eV": -2.712, "slab_gap_eV": 1.719, "highest_filled_state_shares": {"O": 0.96, "Si": 0.04, "Hf": 0.0, "Ge": 0.0, "Tc": 0.0}, "lowest_empty_state_shares": {"O": 0.49, "Si": 0.0, "Hf": 0.02, "Ge": 0.0, "Tc": 0.49}, "threshold_shift_V": 1.284, "largest_force_left_eV_per_angstrom": 0.259, "dopants": {"Ge": {"effective_coordination_number": 4.01, "oxygen_bond_angstrom": 1.794, "share_of_its_oxygens_on_Si": 0.0, "share_of_its_oxygens_on_Hf": 1.0}, "Tc": {"effective_coordination_number": 3.87, "oxygen_bond_angstrom": 1.72, "share_of_its_oxygens_on_Si": 0.0, "share_of_its_oxygens_on_Hf": 0.38}}, "Si_O_Si_bridges": 48, "oxygens_on_one_Si": 0, "O_O_bonds": 0}, "structure_from_the_learned_potentials": {"cell_angstrom": [10.5, 10.5, 32.0], "elements": "O Si Si Si O O O Si O O O Si Si O Si O Si Si Si O Si O O Si O O O Si Si O O O O O Si O O Si O O Si O O O O Si O O Si O O O O Si O Si O O O Si Si O O Si O O O O O O O O O O O O O O O Hf O O O Hf O O O Hf O O Hf O Hf O O O O Hf O O O Hf O O Hf O O Hf Hf Hf O O O Hf O Hf O O O O O Hf Hf Hf Hf O O O Hf Hf O O Hf O O O Hf Hf Hf O Hf O O O O Ge O O Ge O O O O O O O O O Tc O O Tc O O O O O Tc O Tc O O O O Tc O Tc", "tags": "001111000001101110010001101001100011101001111100110101001111100011011110122121111112121212212111211222211221211221212212121221111222122211212221111111111111111111111111111111111", "positions_angstrom": [[3.377, 3.662, 6.078], [4.443, 4.417, 7.061], [7.161, 6.568, 9.248], [3.831, 1.16, 12.423], [7.636, 6.95, 12.421], [2.034, 8.979, 11.781], [4.053, 10.207, 8.526], [3.452, 9.07, 7.523], [10.32, 10.194, 5.891], [0.429, 7.787, 7.174], [9.6, 4.135, 7.389], [3.643, 8.871, 12.076], [4.855, 10.374, 9.929], [0.727, 4.237, 5.434], [4.81, 3.863, 12.616], [4.196, 1.045, 10.83], [0.885, 7.852, 11.517], [1.226, 7.245, 8.523], [0.24, 4.218, 8.508], [3.499, 4.777, 13.016], [5.361, 7.169, 7.006], [0.87, 9.965, 8.346], [9.397, 2.346, 5.4], [8.377, 8.111, 11.534], [0.796, 1.224, 10.191], [4.699, 8.564, 6.619], [8.238, 1.878, 11.019], [9.644, 3.925, 5.802], [10.428, 0.563, 9.021], [3.886, 7.374, 12.652], [9.068, 10.404, 9.571], [4.219, 6.012, 6.939], [7.773, 5.666, 8.033], [6.551, 6.678, 6.014], [1.363, 2.26, 11.304], [4.8, 3.65, 11.012], [9.926, 3.729, 9.811], [0.819, 9.331, 6.846], [4.694, 2.335, 13.158], [2.749, 7.837, 8.361], [1.814, 3.294, 6.28], [8.198, 7.602, 9.97], [2.27, 1.58, 12.444], [4.718, 6.022, 18.899], [6.127, 4.747, 12.95], [3.037, 6.07, 12.143], [6.019, 4.172, 6.669], [0.948, 5.666, 8.619], [7.854, 0.343, 10.547], [6.428, 0.267, 9.759], [9.992, 1.498, 7.768], [9.912, 8.193, 12.07], [1.41, 1.772, 5.87], [3.594, 4.177, 10.09], [2.364, 9.515, 6.395], [7.235, 5.285, 6.524], [4.6, 8.995, 10.761], [2.223, 3.386, 10.493], [0.665, 7.759, 9.932], [9.237, 3.188, 11.199], [7.218, 5.436, 11.961], [4.112, 3.984, 8.586], [5.928, 7.349, 8.534], [10.37, 1.303, 6.186], [6.639, 5.601, 10.438], [0.048, 2.815, 12.075], [1.483, 3.366, 7.878], [7.789, 9.639, 11.667], [4.017, 10.149, 13.016], [8.468, 4.413, 11.889], [3.341, 5.727, 10.562], [8.346, 4.826, 5.407], [1.55, 9.322, 22.688], [3.362, 5.33, 24.782], [10.36, 0.079, 24.779], [1.592, 1.717, 22.927], [6.86, 7.858, 24.592], [6.794, 6.2, 21.135], [1.554, 6.5, 19.003], [3.339, 8.194, 22.491], [0.146, 3.904, 18.432], [6.827, 2.641, 15.025], [7.968, 0.758, 19.424], [10.361, 3.856, 26.168], [2.002, 10.181, 16.267], [8.609, 2.563, 26.539], [5.413, 3.908, 22.583], [1.611, 1.193, 25.062], [2.029, 10.282, 19.139], [5.11, 7.815, 26.547], [3.362, 3.855, 26.164], [8.394, 3.946, 22.739], [5.112, 1.192, 25.062], [1.637, 6.799, 22.85], [5.289, 3.752, 19.936], [8.544, 9.194, 22.67], [3.359, 2.604, 24.578], [10.321, 8.146, 22.441], [4.783, 1.33, 22.902], [1.615, 5.003, 26.599], [3.361, 0.077, 24.776], [8.611, 6.448, 25.079], [1.61, 2.562, 26.532], [4.341, 10.072, 17.62], [4.892, 5.452, 21.088], [8.611, 10.259, 26.596], [10.362, 5.332, 24.786], [6.98, 7.841, 22.438], [10.36, 9.112, 26.174], [8.701, 0.204, 21.166], [3.472, 9.969, 21.376], [5.111, 2.561, 26.534], [10.353, 2.608, 24.581], [8.763, 5.378, 21.069], [5.111, 5.002, 26.597], [1.604, 5.745, 20.954], [10.352, 7.859, 24.593], [8.608, 7.816, 26.554], [10.349, 1.245, 17.756], [6.86, 2.606, 24.579], [5.056, 6.84, 22.917], [8.61, 1.196, 25.064], [6.97, 2.428, 19.325], [5.113, 6.444, 25.075], [6.862, 3.855, 26.167], [4.316, 0.946, 15.298], [10.372, 9.537, 20.87], [3.09, 4.659, 21.997], [1.52, 0.241, 21.168], [3.361, 9.111, 26.171], [6.863, 5.331, 24.784], [1.612, 10.258, 26.593], [10.194, 2.732, 22.51], [5.11, 10.258, 26.594], [1.608, 7.816, 26.546], [8.613, 5.004, 26.6], [3.773, 2.652, 19.142], [3.406, 2.819, 22.537], [6.861, 9.11, 26.173], [6.857, 1.666, 21.525], [1.611, 6.445, 25.076], [6.862, 0.078, 24.779], [3.359, 7.856, 24.59], [8.676, 6.638, 22.905], [3.145, 7.847, 17.566], [5.075, 0.336, 21.427], [2.79, 2.023, 20.769], [8.643, 8.783, 17.733], [6.919, 2.983, 22.711], [8.478, 6.293, 19.033], [5.103, 1.09, 19.855], [6.715, 0.018, 16.323], [2.444, 2.397, 17.637], [0.573, 8.492, 17.708], [10.318, 6.808, 20.929], [7.691, 8.701, 20.414], [2.922, 5.185, 16.804], [7.765, 3.267, 17.602], [3.101, 6.028, 18.229], [3.399, 6.985, 20.908], [8.786, 1.337, 22.993], [7.192, 3.95, 16.046], [8.371, 4.926, 15.343], [8.128, 3.734, 20.218], [1.46, 6.478, 12.206], [5.33, 2.213, 17.684], [10.348, 1.513, 20.954], [2.031, 9.278, 17.675], [0.324, 3.114, 15.796], [0.66, 2.678, 17.383], [6.226, 7.777, 18.161], [2.803, 4.517, 19.469], [0.187, 4.383, 21.502], [5.79, 4.868, 16.294], [7.767, 7.879, 18.816], [5.705, 9.362, 22.124], [5.22, 0.686, 16.672]]}, "structure_after_r2SCAN": {"cell_angstrom": [10.5, 10.5, 32.0], "elements": "O Si Si Si O O O Si O O O Si Si O Si O Si Si Si O Si O O Si O O O Si Si O O O O O Si O O Si O O Si O O O O Si O O Si O O O O Si O Si O O O Si Si O O Si O O O O O O O O O O O O O O O Hf O O O Hf O O O Hf O O Hf O Hf O O O O Hf O O O Hf O O Hf O O Hf Hf Hf O O O Hf O Hf O O O O O Hf Hf Hf Hf O O O Hf Hf O O Hf O O O Hf Hf Hf O Hf O O O O Ge O O Ge O O O O O O O O O Tc O O Tc O O O O O Tc O Tc O O O O Tc O Tc", "tags": "001111000001101110010001101001100011101001111100110101001111100011011110122121111112121212212111211222211221211221212212121221111222122211212221111111111111111111111111111111111", "positions_angstrom": [[3.377, 3.662, 6.078], [4.443, 4.417, 7.061], [7.15, 6.555, 9.246], [3.822, 1.156, 12.442], [7.625, 6.92, 12.426], [2.022, 8.972, 11.802], [4.053, 10.207, 8.526], [3.452, 9.07, 7.523], [10.32, 10.194, 5.891], [0.429, 7.787, 7.174], [9.6, 4.135, 7.389], [3.628, 8.873, 12.108], [4.846, 10.36, 9.938], [0.727, 4.237, 5.434], [4.798, 3.838, 12.629], [4.199, 1.03, 10.857], [0.885, 7.836, 11.515], [1.226, 7.245, 8.523], [0.24, 4.218, 8.508], [3.5, 4.769, 13.023], [5.361, 7.169, 7.006], [0.87, 9.965, 8.346], [9.397, 2.346, 5.4], [8.373, 8.084, 11.539], [0.801, 1.221, 10.192], [4.699, 8.564, 6.619], [8.237, 1.856, 11.031], [9.644, 3.925, 5.802], [10.428, 0.563, 9.021], [3.882, 7.372, 12.674], [9.071, 10.398, 9.575], [4.219, 6.012, 6.939], [7.773, 5.666, 8.033], [6.551, 6.678, 6.014], [1.359, 2.267, 11.298], [4.784, 3.609, 11.03], [9.918, 3.717, 9.805], [0.819, 9.331, 6.846], [4.688, 2.317, 13.213], [2.749, 7.837, 8.361], [1.814, 3.294, 6.28], [8.193, 7.578, 9.978], [2.269, 1.6, 12.447], [4.818, 6.046, 19.954], [6.126, 4.712, 12.956], [3.049, 6.067, 12.144], [6.019, 4.172, 6.669], [0.948, 5.666, 8.619], [7.855, 0.321, 10.549], [6.422, 0.241, 9.776], [9.992, 1.498, 7.768], [9.908, 8.152, 12.072], [1.41, 1.772, 5.87], [3.598, 4.169, 10.093], [2.364, 9.515, 6.395], [7.235, 5.285, 6.524], [4.581, 8.998, 10.793], [2.216, 3.396, 10.492], [0.667, 7.763, 9.932], [9.229, 3.172, 11.186], [7.2, 5.412, 11.949], [4.112, 3.984, 8.586], [5.928, 7.349, 8.534], [10.37, 1.303, 6.186], [6.617, 5.584, 10.435], [0.04, 2.813, 12.071], [1.483, 3.366, 7.878], [7.798, 9.616, 11.671], [3.988, 10.154, 13.067], [8.456, 4.395, 11.881], [3.378, 5.72, 10.574], [8.346, 4.826, 5.407], [1.481, 9.257, 23.67], [3.276, 5.277, 25.748], [10.275, 0.026, 25.745], [1.504, 1.654, 23.899], [6.774, 7.804, 25.558], [6.712, 6.096, 22.14], [1.534, 6.356, 19.883], [3.29, 8.157, 23.438], [0.073, 4.039, 19.574], [6.081, 2.622, 16.16], [7.91, 0.679, 20.377], [10.276, 3.803, 27.134], [1.638, 9.988, 17.247], [8.524, 2.509, 27.505], [5.327, 3.81, 23.566], [1.525, 1.14, 26.028], [1.919, 10.553, 20.09], [5.024, 7.762, 27.514], [3.276, 3.801, 27.131], [8.277, 3.88, 23.628], [5.027, 1.138, 26.028], [1.542, 6.736, 23.808], [5.271, 3.63, 20.96], [8.446, 9.127, 23.612], [3.274, 2.55, 25.544], [10.246, 8.074, 23.391], [4.713, 1.247, 23.861], [1.529, 4.949, 27.565], [3.275, 0.023, 25.742], [8.525, 6.395, 26.045], [1.524, 2.509, 27.499], [3.962, 10.446, 18.322], [4.788, 5.34, 22.059], [8.526, 10.206, 27.562], [10.276, 5.279, 25.752], [6.892, 7.752, 23.393], [10.274, 9.058, 27.14], [8.615, 0.151, 22.13], [3.365, 9.924, 22.306], [5.025, 2.508, 27.5], [10.268, 2.554, 25.547], [8.662, 5.302, 21.961], [5.026, 4.948, 27.564], [1.525, 5.678, 21.939], [10.266, 7.806, 25.559], [8.523, 7.763, 27.52], [10.262, 1.431, 18.647], [6.774, 2.552, 25.545], [4.96, 6.764, 23.887], [8.525, 1.142, 26.03], [6.899, 2.329, 20.222], [5.028, 6.39, 26.042], [6.777, 3.801, 27.133], [3.796, 1.299, 16.018], [10.312, 9.5, 21.853], [2.994, 4.617, 23.038], [1.436, 0.228, 22.184], [3.275, 9.057, 27.137], [6.777, 5.277, 25.75], [1.526, 10.204, 27.559], [10.1, 2.693, 23.482], [5.024, 10.204, 27.56], [1.523, 7.762, 27.512], [8.527, 4.95, 27.566], [3.736, 2.617, 20.11], [3.342, 2.77, 23.514], [6.776, 9.056, 27.14], [6.782, 1.569, 22.46], [1.526, 6.392, 26.042], [6.776, 0.024, 25.745], [3.273, 7.802, 25.557], [8.608, 6.583, 23.866], [3.226, 8.021, 18.828], [4.982, 0.262, 22.368], [2.738, 2.01, 21.756], [8.722, 8.825, 18.741], [6.832, 2.875, 23.669], [8.312, 6.322, 19.967], [5.026, 0.989, 20.777], [6.15, 0.064, 16.755], [2.343, 2.606, 18.632], [0.663, 8.428, 19.135], [10.248, 6.752, 21.849], [7.542, 8.656, 21.357], [3.143, 5.396, 17.837], [7.774, 3.009, 18.417], [3.2, 6.179, 19.295], [3.293, 6.963, 21.844], [8.666, 1.31, 23.969], [7.024, 3.802, 17.01], [8.198, 4.417, 16.0], [8.056, 3.684, 21.059], [1.47, 6.461, 12.19], [5.21, 2.273, 18.628], [10.242, 1.475, 21.943], [1.972, 9.385, 18.764], [0.268, 3.463, 16.857], [0.563, 2.895, 18.41], [6.219, 7.927, 18.934], [2.949, 4.604, 20.554], [0.102, 4.337, 22.496], [6.046, 5.077, 17.518], [7.701, 7.938, 19.709], [5.537, 9.246, 23.1], [4.858, 0.985, 17.265]]}, "run_times": ["melt and quench of 2 cells with the learned potential PET-MAD, 64 runs (177 atoms): 2,318 to 9,558 s each on 4 vCPUs (AMD EPYC, Intel Xeon).", "r²SCAN relaxation, 124 runs (177 atoms): 171 to 2,116 s each on 16 vCPUs (AMD EPYC, Intel Xeon).", "HSE06 single point, 3 runs (177 atoms): 938 to 993 s each on 16 vCPUs (AMD EPYC)."]}